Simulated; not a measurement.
{"formula": "LaHfN2", "space_group": "R-3m", "property": "electric field gradients and quadrupole couplings", "method": {"name": "r²SCAN", "program": "dft", "known_error": "In our tests on 74 crystals, 83 quadrupole couplings of various elements lay typically 10% from the measured ones, and within 25% four times in five, though small ones can be far off."}, "notes": ["The gradients are for atoms at rest. Vzz is the tensor's principal value of largest size. A coupling is the size of eQVzz/h, for the isotope's tabulated quadrupole moment Q (Stone, IAEA, INDC(NDS)-0833, 2021).", "Spin–orbit coupling is left out, which can move the gradients at and beside Hf. In our tests it moved some heavy elements' by next to nothing, and Bi's in Bi₂Se₃ by over half."], "caution": "Some of these results are doubtful; see the notes after them.", "values": {"sites": {"La": {"Vzz_1e21_V_per_m2": -24.1, "asymmetry": 0.0, "isotope": "139La", "quadrupole_coupling_size_MHz": 120, "highest_NQR_line_MHz": 25.7}, "Hf": {"Vzz_1e21_V_per_m2": 7.97, "asymmetry": 0.0, "isotope": "177Hf", "quadrupole_coupling_size_MHz": 650, "highest_NQR_line_MHz": 139}, "N": {"Vzz_1e21_V_per_m2": -0.24, "asymmetry": 0.0, "Vzz_axis": "along c", "isotope": "14N", "quadrupole_coupling_size_MHz": 0.119, "highest_NQR_line_MHz": 0.089}}}, "structure": {"cell": {"a": 3.343, "c": 17.75}, "sites": [["La", "3a", 0, 0, 0], ["Hf", "3b", 0, 0, 0.5], ["N", "6c", 0, 0, 0.2332]], "relaxed_in": "r²SCAN", "starting_structure": "a calculated one, made by putting other elements into a structure from the Materials Project or the Crystallography Open Database and relaxing it with the learned potential PET-OMat"}, "ground_state": {"method": "r²SCAN", "program": "dft", "energy_above_hull_meV_per_atom": 0, "magnetic_order": "none"}, "notes_on_the_results": {"notes": ["By Löwdin's projections, N's p orbital along the axis of Vzz holds 1.40 electrons, and the two across it 1.41 each on average. These counts move charge from anions to cations, so they compare only between sites with like neighbours, and to about 0.03 electron. In our tests an imbalance of under 0.2 electron followed the gradient poorly.", "At La and Hf, a coarser mesh of k-points may change the gradient by up to a quarter, or by 0.04 × 10²¹ V/m² where it is small."]}, "run_times": {"this_property": ["r²SCAN single point with electric field gradients (4 atoms, 19,652 k-points): 20 s on 16 vCPUs (AMD EPYC).", "r²SCAN single point with electric field gradients (4 atoms, 6,912 k-points): 27 s on 4 vCPUs (AMD EPYC).", "r²SCAN single point (4 atoms, 4,000 k-points): 21 s on 4 vCPUs (AMD EPYC).", "Together these used 8.5 vCPU-minutes."]}}